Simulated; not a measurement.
{"formula": "Cs3Bi", "space_group": "Fm-3m", "property": "large polarons", "method": {"name": "r²SCAN+rVV10, by Fröhlich's model and Feynman's solution of it, from the band masses, the Born charges and the vibrations at Γ, with the response to a field in r²SCAN", "program": "dft", "known_error": "In our tests on six simple semiconductors and halides, the electrons' coupling lay within 20% of the value that follows from measurements in five (listed by Devreese, arXiv:cond-mat/0004497) and was half of it in CuCl (whose measured phonon we took from memory), and holes, edges of d or f bands and compounds of Pb, Bi or Po weren't tested."}, "notes": ["Spin–orbit coupling is left out. Where an edge is made of the levels of Bi, other than s levels, it can change that carrier's mass severalfold, and the other values change with the mass.", "Masses are in electron masses, at the polar phonons' energy from each band edge, and α is the Fröhlich coupling. The model leaves out short-range forces, which can trap a carrier whatever its α.", "The remaining notes are on the crystal's structure and ground state.", "Without spin–orbit coupling, the gap in r²SCAN+rVV10 of a compound of Pb, Bi or Po can be far wider than the real one, as it is in PbTe and Bi₂Te₃.", "With spin–orbit coupling a gap in r²SCAN+rVV10 is usually too narrow, so it needn't be nearer the real one than the gap without."], "caution": "Some of these results are doubtful; see the notes after them.", "values": {"electron_frohlich_coupling": null, "electron_polaron_binding_meV": null, "electron_polaron_mass_m_e": null, "hole_frohlich_coupling": null, "hole_polaron_binding_meV": null, "hole_polaron_mass_m_e": null, "mean_longitudinal_polar_phonon_meV": null}, "structure": {"cell": {"a": 9.218}, "sites": [["Cs", "4a", 0, 0, 0], ["Cs", "8c", 0.25, 0.25, 0.25], ["Bi", "4b", 0.5, 0.5, 0.5]], "relaxed_in": "r²SCAN+rVV10", "starting_structure": "a calculated one from the Materials Project"}, "ground_state": {"method": "r²SCAN+rVV10", "program": "dft", "energy_above_hull_meV_per_atom": 0, "magnetic_order": "none"}, "notes_on_the_results": {"notes": ["A polar vibration is so soft that the coupling depends on small errors in the forces. The lowest polar one lies at 40 cm⁻¹, and its kinetic energy is 62% Cs and 38% Bi. Adding (2.5 meV)² to the square of each vibration's energy changes the coupling by more than our limit of 8%.", "ε∞ is 7.15 and ε₀ is 16.2, and 1/ε∞ − 1/ε₀, as a mean over directions, is 0.0783. The longitudinal polar modes that screen most lie between 7 and 9 meV. Of all this, only ε∞ counts as a value.", "Electrons, at Γ: the conductivity mass is 0.16, and α uses ⟨√m⟩² = 0.16. Summed over the polar modes, α is 1.32, and with a mean phonon of 8 meV the length √(ħ/2mω) is 54.5 Å. The polaron is bound by 10.6 meV, and its mass is 0.21. None of these numbers for the electrons counts as a value, since they rest on that soft vibration.", "Holes, at X: the conductivity mass is 0.78, and α uses ⟨√m⟩² = 0.80, over 2 bands. Summed over the polar modes, α is 2.91, and with a mean phonon of 8 meV the length √(ħ/2mω) is 24.7 Å. The polaron is bound by 23.9 meV, and its mass is 1.5. The bands' mixing, which is left out, would make the polaron heavier. By direction and band, the masses run from about 0.45 to 1.5 or more, so one mass stands for them only roughly. None of these numbers for the holes counts as a value, since they rest on that soft vibration.", "With so narrow a calculated gap, ε∞ and a light band's mass can be far off, and the polarons' values with them.", "The remaining notes are on the crystal's structure and ground state.", "Learned potentials relaxed some other structures of this formula and put them higher, and DFT didn't calculate them, so one may still be lower."]}, "run_times": {"this_property": ["r²SCAN+rVV10 finite-difference Γ-point phonons with their ground state (4 atoms, 5×5×5 k-mesh): 36 s on 4 vCPUs (Intel Xeon Platinum 8259CL).", "r²SCAN DFPT permittivity and Born charges with their ground state (4 atoms, 5×5×5 k-mesh, further k-points of its own for the field's response): 25 s on 4 vCPUs (AMD EPYC 9R45).", "r²SCAN+rVV10 single point with band energies, 2 runs (4 atoms, 5×5×5 k-mesh): 9 s (bands at 49 k-points) and 9 s (bands at 56 k-points) on 4 vCPUs (Intel Xeon).", "Together these used 5.3 vCPU-minutes."]}}